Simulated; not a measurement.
{"formula": "HgIn2Se3S", "space_group": "P1", "property": "Bader charges", "method": {"name": "r²SCAN+rVV10, with Bader's analysis of the density", "program": "our DFT code", "known_error": "In our tests on over 100 crystals, our DFT code's and VASP's mean charges of an element differed by 0.01 e in the median, and by about 0.3 e at most, in perchlorates, where our DFT code's match a calculation with all the electrons."}, "notes": ["A Bader charge is not an oxidation state: in a salt it's usually smaller, and in an alloy it also counts how the atoms share the space.", "Our own script averages the atoms' charges, and gives any maximum of the density on a bond between two like atoms of a non-metal or metalloid to those atoms.", "The values leave out spin–orbit coupling.", "The remaining notes are on the crystal's structure and ground state.", "Without spin–orbit coupling, a narrow gap in r²SCAN+rVV10 of a compound of Sb, Te, Hg or Tl can be too wide as well as too narrow."], "values": {"mean_charges_e": {"Hg": 0.44, "In": 1.17, "Se": -0.65, "S": -0.82}, "mean_basin_volumes_Å3": {"Hg": 26.1, "In": 20.5, "Se": 32.6, "S": 29.8}}, "structure": {"cell": {"a": 5.815, "b": 5.837, "c": 7.047, "alpha": 65.5, "beta": 65.67, "gamma": 89.54}, "sites": [["Hg", "1a", 0, 0, 0], ["In", "1a", 0.2484, 0.7509, 0.5065], ["In", "1a", 0.4924, 0.5039, 1.0007], ["Se", "1a", 0.0859, 0.1399, 0.2827], ["Se", "1a", 0.6266, 0.5799, 0.2812], ["Se", "1a", 0.8568, 0.3732, 0.7209], ["S", "1a", 0.3952, 0.8861, 0.7366]], "relaxed_in": "r²SCAN+rVV10", "starting_structure": "a calculated one from the Open Quantum Materials Database"}, "ground_state": {"method": "r²SCAN+rVV10", "program": "our DFT code", "energy_above_hull_meV_per_atom": 16, "magnetic_order": "none"}, "run_times": {"this_property": ["Our DFT code, r²SCAN+rVV10 single point with Bader charges (7 atoms, 240 k-points): 30 s on 16 vCPUs (Intel Xeon)."]}}